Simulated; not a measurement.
{"formula": "TaBO4", "space_group": "I4_1/amd", "property": "spin–orbit splittings at the band edges", "method": {"name": "r²SCAN with spin–orbit coupling", "program": "dft", "known_error": "In our tests on 11 semiconductors with no atom heavier than tellurium, r²SCAN's split-off energies were typically 5% under the measured ones (in Carrier and Wei, arXiv:cond-mat/0403409), while its gaps are usually too narrow, and its spin splittings have had only one test against measurement (Sakano et al., arXiv:1205.3005)."}, "notes": ["The bands, and so the gap, were made self-consistent with spin–orbit coupling, with no atom moved.", "The crystal has an inversion, which with time reversal keeps every level twofold, so no band's spins are split.", "Coordinates of k are in the reciprocal axes of the conventional cell.", "The remaining notes are on the crystal's structure and ground state.", "In a wide-gap oxide of Ti, V, Nb, Ta, Mo or W, the gap in r²SCAN is typically 0 to 15% below the measured edge of absorption, by our tests."], "values": {"r²SCAN_gap_without_the_coupling_eV": 4.04, "r²SCAN_gap_with_the_coupling_eV": 4.04, "valence_top_at": "near k = (0, 0, 0.19)", "conduction_bottom_at": "near k = (0.17, 0.17, 0)", "valence_spin_splitting_meV": 0, "valence_spin_splitting_coefficient_α_eV_Å": 0, "conduction_spin_splitting_meV": 0, "conduction_spin_splitting_coefficient_α_eV_Å": 0}, "structure": {"origin_choice": 2, "cell": {"a": 6.223, "c": 5.481}, "sites": [["Ta", "4a", 0, 0.75, 0.125], ["B", "4b", 0, 0.25, 0.375], ["O", "16h", 0, 0.0715, 0.1997]], "relaxed_in": "r²SCAN", "starting_structure": "a measured one from the Crystallography Open Database"}, "ground_state": {"method": "r²SCAN", "program": "dft", "energy_above_hull_meV_per_atom": 0, "magnetic_order": "none"}, "notes_on_the_results": {"notes": ["Without the coupling, neither edge is a threefold level that lies clear of the other bands, so no split-off energy is given."]}, "run_times": {"this_property": ["r²SCAN+SOC single point with band energies (12 atoms, 5×5×5 k-mesh, with a search for the band edges): 38 s on 16 vCPUs (Intel Xeon)."]}}